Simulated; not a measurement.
{"film": "amorphous In–Ga oxide (In:Ga = 1:5)", "defect": "one added H", "method": "Plane-wave PAW DFT in VASP 6.6.1, with the potentials In_d, Ga_d_GW, Zn, O and H, at 450 eV, in a periodic amorphous cell of about 72 metal atoms, made self-consistent at the one k-point (¼, ¼, ¼). Each run begins with a rough one in PBEsol, which in a charged cell gives a BRMIX warning, as it starts from neutral atoms. Every run is a single point at a structure that r²SCAN relaxed in our DFT code, in a cell that a learned potential had quenched. A defect's structure is a minimum from a search about one site. It needn't be the lowest there, nor its charge the stable one. The cell has one defect for about 100 O, and a uniform background cancels any charge. Its O are matched to the perfect film's by the least movement, which also names any vacant site, and a distance from the defect is from the nearest of that site and its H. r²SCAN and LAK are meta-GGAs, and HSE06 is a screened hybrid. A quadrupole coupling, as NMR sees it, is C_Q = eQV_zz/h, where V_zz is the largest principal value in size of the electric field gradient at the nucleus, with the atoms at rest and no spin. η is that tensor's asymmetry, from 0 to 1, and near 1 the sign of C_Q means little. Q is 2.85783 for ²H, −25.58 for ¹⁷O, 772 for ¹¹⁵In, 107 for ⁷¹Ga and 122 for ⁶⁷Zn, in mb (Pyykkö, Mol. Phys. 116, 1328, 2018), the last good to 8%. The cores are frozen, so their polarisation is left out. The atoms described are any H, any hydroxyl's O, the nearest metal to any H on metal and, where electrons are trapped, the nearby metal or pair of metals whose spheres gain most s electrons in r²SCAN. Beside an H, those must also match the metals that hold the electrons in our DFT code. If that leaves no O or no metal, the most changed one is added, which is that within 4 Å whose 1s level the defect moves most, up or down. In, Ga and Zn count as bonded to O within 2.65, 2.35 and 2.5 Å, and to H within 2.45, 2.2 and 2.25, and H to O within 1.3.", "film's_making": "The film is modelled by 8 cubic, periodic and stoichiometric cells of 180 atoms, with no surface and no hydrogen of their own. A learned potential cooled each from a melt, at 10 K/ps from 1,900 to 700 K, at no pressure. r²SCAN relaxed the cells to zero pressure, though a cube keeps a shear stress of about 1 GPa, and aged them: it put a vacancy (neutral, and +2) or a proton at each O, or a hydride beside each metal atom, relaxed, undid that and relaxed again, and kept any form that was over 0.04 eV lower with no O–O or metal–metal bond. A wider search can still find lower ones. A sputtered or ALD film isn't made so, and its structure may differ.", "known_errors": "Against PySCF's r²SCAN with all electrons in 11 small molecules, the gradients at In, Ga and Zn were on average 10 to 12% too small with the usual potentials, and 2 to 4% with semicore ones, which free the next s and p shells. With either they were about 4% too small at O, and 3% too large at H. In four cells of amorphous InGaZnO₄, semicore potentials raised In's by 10%, Ga's by 9% and Zn's by 4%. No value here is corrected for that. In five defects' cells with the usual potentials, a cutoff of 600 eV or four k-points moved an element's in r²SCAN by under 1% on average. No larger cell was tried, and no second code has repeated a film.", "lab_check": "Against seven measured couplings of Zn, Ga and O in crystalline oxides and hydroxides, r²SCAN's median miss was 20%, which misses our bar of 15%, LAK's 20% and HSE06's 18%. r²SCAN's were 20 to 26% too small at three Ga, 43% at the one Zn, and up to 17% too large at three O. With semicore potentials, which we tried afterwards, its median miss was 18%. We found none at In or H, or in a film.", "series": "Quadrupole couplings: added H atoms in amorphous In–Ga oxide (In:Ga = 1:5)", "cell": {"name": "cell 7, site 123", "atoms_with_no_defect": "In12 Ga60 O108", "side_Å": 12.94, "film's_density_g/cm³": 5.5}, "charge": "−1", "hydrogen_is": "a hydroxyl", "atoms_within_4_Å_of_the_defect_or_described_below,_by_their_numbers_in_this_cell,_xyz_in_Å": "H 180: 0.00 0.00 0.00; O 139: 0.51 0.50 0.67; O 108: -0.39 -1.16 -1.24; In 1: 2.54 0.17 0.03; O 123: 0.72 1.49 -1.94; Ga 36: -2.08 -1.44 -0.45; Ga 18: -0.18 2.01 1.66; O 97: -2.56 0.36 -0.97; O 114: -1.82 -1.75 1.46; In 0: -0.74 0.22 -2.88; O 163: 2.28 -1.79 -1.00; O 128: 2.26 -1.30 1.78; Ga 28: 0.72 -2.52 -1.77; O 125: -1.99 2.09 1.46; Ga 24: -2.54 2.13 -0.25; Ga 15: 0.46 3.16 -1.20; O 171: 0.26 1.13 3.22; Ga 51: 1.41 -0.30 3.16; O 119: 0.71 3.35 0.73; Ga 65: 1.95 -2.97 0.74; O 82: 2.96 1.78 1.30; O 88: -1.38 3.35 -1.05; O 170: 3.34 0.49 -1.94; O 104: 0.78 -3.85 -0.43; In 6: -3.61 -2.93 -1.98", "about_this_form": ["Its H is bonded as at charge +1, and metals nearby trap the two further electrons. Except in Ga-rich films with no In, such forms nearly always lie over their site's form at +1 in HSE06, even with the Fermi level at the conduction edge."], "nuclei": [{"nucleus": "²H of atom 180", "is": "a hydroxyl's H", "neighbours_(and_how_many_O_each_metal_has)": "nearest O at 0.979 and 1.74 Å; its O has Ga at 1.93 Å (4 O), In at 2.16 Å (6 O)", "C_Q_MHz": {"r²SCAN": 0.245, "LAK": 0.244, "HSE06": 0.246}, "η": {"r²SCAN": 0.08, "LAK": 0.08, "HSE06": 0.08}}, {"nucleus": "¹⁷O of atom 139", "is": "a hydroxyl's O", "neighbours_(and_how_many_O_each_metal_has)": "Ga at 1.93 Å (4 O), In at 2.16 Å (6 O); H at 0.979 Å", "from_the_defect_Å": 0.98, "in_the_perfect_film": "Ga at 1.84 Å (4 O), Ga at 1.92 Å (4 O), In at 2.15 Å (6 O)", "moved_from_there_Å": 0.42, "in_the_perfect_film_in_r²SCAN": {"C_Q_MHz": 5.3, "η": 0.32}, "C_Q_MHz": {"r²SCAN": 6.46, "LAK": 6.31, "HSE06": 6.59}, "η": {"r²SCAN": 0.67, "LAK": 0.76, "HSE06": 0.64}}, {"nucleus": "⁷¹Ga of atom 36", "is": "a metal with a share of the trapped electrons", "neighbours": "O at 1.89, 1.94 and 1.95 Å; nearest metal In at 2.62 Å", "from_the_defect_Å": 2.57, "in_the_perfect_film": "O at 1.84, 1.85, 1.86 and 1.87 Å; nearest metal Ga at 3.15 Å", "moved_from_there_Å": 1.27, "s_electrons_gained_in_r²SCAN": 0.14, "in_the_perfect_film_in_r²SCAN": {"C_Q_MHz": -10.8, "η": 0.72}, "C_Q_MHz": {"r²SCAN": -16.9, "LAK": -18.5, "HSE06": -17.8}, "η": {"r²SCAN": 0.52, "LAK": 0.49, "HSE06": 0.51}}, {"nucleus": "¹¹⁵In of atom 6", "is": "a metal with a share of the trapped electrons", "neighbours": "O at 2.10, 2.12, 2.15 and 2.24 Å; nearest metal Ga at 2.62 Å", "from_the_defect_Å": 5.06, "in_the_perfect_film": "O at 2.01, 2.04, 2.05 and 2.07 Å; nearest metal Ga at 3.34 Å", "moved_from_there_Å": 0.28, "s_electrons_gained_in_r²SCAN": 0.07, "in_the_perfect_film_in_r²SCAN": {"C_Q_MHz": 302, "η": 1.0}, "C_Q_MHz": {"r²SCAN": -281, "LAK": -290, "HSE06": -303}, "η": {"r²SCAN": 0.84, "LAK": 0.81, "HSE06": 0.82}}], "other_atoms_within_4_Å": {"columns": "the atom (and its neighbours), its distance from the defect in Å, C_Q in MHz in the perfect film in r²SCAN, the same here in r²SCAN, LAK and HSE06, and η here in r²SCAN", "rows": ["O 108 (InGa2) 1.74 4.67 3.85 3.66 4.05 0.34", "In 1 (6 O) 2.55 211 178 176 187 0.84", "O 123 (InGa2, was In2Ga2) 2.55 2.28 4.09 3.89 4.19 0.21", "Ga 18 (4 O) 2.61 19.7 24.8 25.1 25.7 0.19", "O 97 (InGa3, was Ga3) 2.76 3.10 -3.37 -3.16 -3.43 0.60", "O 114 (InGa2) 2.91 6.19 5.91 5.55 6.14 0.24", "In 0 (6 O, was 5 O) 2.98 136 136 135 142 0.49", "O 163 (InGa3) 3.06 3.14 3.95 3.74 4.08 0.05", "O 128 (In2Ga2) 3.15 -4.95 -4.56 -4.44 -4.61 0.01", "Ga 28 (4 O) 3.16 21.7 24.8 24.8 25.5 0.78", "O 125 (Ga3) 3.23 5.32 5.74 5.32 5.96 0.23", "Ga 24 (4 O) 3.33 -19.1 -20.4 -20.3 -21.0 0.61", "Ga 15 (5 O) 3.41 -16.2 15.9 15.9 16.4 0.91", "O 171 (Ga3) 3.42 5.62 5.50 5.12 5.73 0.54", "Ga 51 (4 O) 3.47 -14.8 -14.5 -14.6 -15.1 0.91", "O 119 (Ga3) 3.50 4.95 4.92 4.68 5.00 0.73", "Ga 65 (5 O) 3.63 23.1 25.1 25.2 25.7 0.61", "O 82 (In2Ga) 3.69 5.03 4.59 4.20 4.82 0.42", "O 88 (Ga3) 3.77 6.86 6.91 6.59 7.04 0.56", "O 170 (InGa2) 3.89 4.56 4.93 4.67 5.09 0.54", "O 104 (Ga3) 3.95 5.05 4.91 4.58 5.12 0.38"]}, "run_times": ["r²SCAN ground state, with core levels and field gradients, in VASP, 2 runs (180 to 181 atoms): 568 to 830 s each on 16 vCPUs (AMD EPYC, Intel Xeon).", "LAK ground state, with core levels and field gradients, in VASP (181 atoms): 1,169 s on 16 vCPUs (AMD EPYC).", "HSE06 ground state, with core levels and field gradients, in VASP (181 atoms): 2,644 s on 16 vCPUs (Intel Xeon)."]}